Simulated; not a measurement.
{"formula": "NaLiCeS3", "space_group": "P2_1/m", "property": "band gap", "method": {"name": "HSE06, without phonons or spin–orbit coupling, but for the values that name the coupling", "program": "dft", "known_error": "In our three tests on gaps that end in an empty f level, HSE06 without spin–orbit coupling lay 0 to 1.1 eV above the measured optical gap."}, "notes": ["Coordinates of k are in the reciprocal axes of the conventional cell.", "The remaining notes are on the crystal's structure and ground state.", "r²SCAN leaves the 4f electron of trivalent Ce at the Fermi level, which can make an insulator a metal. A partly filled 4f shell has several states in r²SCAN, and a calculation can end in one that is up to 0.1 eV per atom above the lowest."], "caution": "The crystal's structure or ground state is in some doubt; see the notes after the results.", "structure": {"cell": {"a": 6.876, "b": 4.073, "c": 9.435, "beta": 91.73}, "sites": [["Na", "2e", 0.0872, 0.25, 0.1776], ["Li", "2e", 0.7928, 0.25, 0.4806], ["Ce", "2e", 0.4052, 0.25, 0.8109], ["S", "2e", 0.0842, 0.25, 0.6594], ["S", "2e", 0.4431, 0.25, 0.3345], ["S", "2e", 0.7246, 0.25, 0.0088]], "relaxed_in": "r²SCAN", "starting_structure": "a calculated one from the Alexandria database"}, "values": {"band_gap_eV": 2.09, "gap_type": "indirect", "valence_top_at": "Γ", "conduction_bottom_at": "zone-boundary point k = (0, 0.5, 0.5)", "least_direct_gap_eV": 2.23, "least_direct_gap_at": "Γ", "band_gap_with_spin_orbit_eV": 1.99}, "ground_state": {"method": "r²SCAN", "program": "dft", "energy_above_hull_meV_per_atom": 37, "band_gap_eV": 1.2, "magnetic_order": "none"}, "notes_on_the_results": {"notes": ["The gap with spin–orbit coupling is HSE06's, less the 0.10 eV that the coupling takes from the gap in r²SCAN on this structure.", "The remaining notes are on the crystal's structure and ground state.", "The crystal's relaxation moved far from the starting structure.", "Its Ce comes out tetravalent, with no moment, which is doubtful in a compound without N, O, F or Cl: in our tests Ce was trivalent in all 30 such compounds that had a gap and a measured structure, though most of their formulas ask for that. So the real crystal, if it exists, may have moments on Ce, and then a narrower gap or none, whatever the method's usual error."]}, "run_times": {"this_property": ["HSE06 single point with band energies (12 atoms, 72 k-points, bands at 4 k-points): 3.0 min on 16 vCPUs (Intel Xeon).", "r²SCAN+SOC single point with band energies (12 atoms, 36 k-points, with a search for the band edges over many further k-points): 8 s on 16 vCPUs (AMD EPYC).", "Together these used 50 vCPU-minutes.", "Of these, the runs added for a study of the band edges with spin–orbit coupling (methods run: r²SCAN+SOC) used 2.1 vCPU-minutes.", "A calculation may also rest on runs that weren't added for it."]}}